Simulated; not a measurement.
{"formula": "SrSnSe2", "space_group": "Cm", "property": "spontaneous polarisation and its reversal", "method": {"name": "r²SCAN+rVV10, with a search for a non-polar structure from which the Berry phase could be followed, at 0 K", "program": "The DFT code, with our own scripts for that search", "known_error": "In our tests on eight crystals a second program repeated the reference's energy within about 4 meV per atom, but those references all had sound paths to their crystals, and lay less than 200 meV per atom above them."}, "notes": ["The reference was relaxed with its symmetry held, and is given with its own axes, origin and order of sites.", "References were sought only in the crystal's primitive cell. An antipolar order that needs a larger cell wasn't tried, and could lie far lower, even below the crystal.", "Where a cation has a lone pair, as Pb, Bi and Sn can, r²SCAN can greatly overstate the polar distortion, as it did in PbTiO₃ and Sn₂P₂S₆.", "Spin–orbit coupling, which the path leaves out, may narrow the gap along it, and if it closes the gap the polarisation doesn't hold."], "caution": "Some of these results are doubtful; see the notes after them.", "structure": {"cell": {"a": 6.189, "b": 6.137, "c": 6.192, "beta": 89.62}, "sites": [["Sr", "2a", 0, 0, 0], ["Sn", "2a", 0.4827, 0, 0.5201], ["Se", "2a", 0.0305, 0, 0.5023], ["Se", "2a", 0.4986, 0, 0.9703]], "relaxed_in": "r²SCAN+rVV10", "starting_structure": "a calculated one from the Alexandria database"}, "values": {"spontaneous_polarisation_μC_per_cm2": null, "switching_barrier_upper_bound_meV_per_atom": null, "polar_well_depth_upper_bound_meV_per_atom": 10.8, "ideal_switching_field_upper_bound_MV_per_cm": null, "reference_energy_above_the_crystal_meV_per_atom": 10.8, "reference_structure": {"space_group": "P4/mmm", "cell": {"a": 4.33, "c": 6.123}, "sites": [["Sr", "1a", 0, 0, 0], ["Sn", "1d", 0.5, 0.5, 0.5], ["Se", "1b", 0, 0, 0.5], ["Se", "1c", 0.5, 0.5, 0]]}}, "ground_state": {"method": "r²SCAN+rVV10", "program": "dft", "energy_above_hull_meV_per_atom": 18, "magnetic_order": "none"}, "notes_on_the_results": {"notes": ["Those differ slightly, which adds to the error of any difference between the runs, and can by itself fail a check.", "No firm polarisation or barrier is given. The reference is a non-polar structure halfway to the reversed crystal, but it has no gap, or one under 0.15 eV, in r²SCAN+rVV10 (whose gaps are usually too narrow). Followed across the little gap that is left, its path gives a polarisation of 28.2 μC/cm² along [−0.97 0 1] and a barrier of 10.3 meV per atom, which are too unsure to be given as values. Each atom is taken straight to a nearby place of its kind in the reversed copy, so routes on which a group turns far, and most on which layers slide, aren't tried.", "The search went on to far references, which take a large shear, or a shift of over 1.2 Å for some atom or 0.56 Å as a root mean square, but any that DFT was given couldn't be relaxed, or changed too far as it relaxed.", "The remaining notes are on the crystal's structure and ground state.", "At its size, the gap in r²SCAN+rVV10 is typically 20 to 40% too narrow, by our tests, and can be under half the real one."]}, "run_times": {"this_property": ["r²SCAN+rVV10 relaxation, 3 runs (4 atoms): from 8 s (150 k-points, 5 steps) to 42 s (150 k-points, 13 steps) on 4 vCPUs, summing to 61 s.", "r²SCAN+rVV10 relaxation, 2 runs (4 atoms): 5 s (375 k-points, 2 steps) and 8 s (360 k-points, 4 steps) on 16 vCPUs.", "r²SCAN+rVV10 single point with band energies (4 atoms, 192 k-points, bands at 288 k-points): 9 s on 16 vCPUs (Intel Xeon).", "r²SCAN+rVV10 single point with band energies, 2 runs (4 atoms, 192 k-points, bands at 7 k-points): 6 s each on 4 vCPUs.", "r²SCAN+rVV10 single point with Berry-phase polarisation (4 atoms, 968 k-points): 12 s on 16 vCPUs (AMD EPYC).", "r²SCAN+rVV10 single point with Berry-phase polarisation, 4 runs (4 atoms, 968 k-points): 6 to 15 s each on 16 vCPUs, summing to 38 s.", "Together these used 24 vCPU-minutes."]}}